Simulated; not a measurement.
{"formula": "BaGd2ZnO5", "space_group": "Pnma", "property": "relaxed structure and ground state", "method": {"name": "PBE+D3", "program": "dft", "in_general": "The crystal is relaxed with density functional theory in a plane-wave PAW code, using PBE+D3, with spin. That is PBE, a GGA functional, with the D3(BJ) correction for dispersion forces. DFT starts from a learned potential's guess (PET-MAD or PET-OMat) where that lies near the starting structure, and from the starting structure too where the guess goes far. A few collinear magnetic orders are tried wherever a moment survives, and the relaxation keeps the starting symmetry unless such an order lowers it. All this is at 0 K, for perfectly ordered crystals, without zero-point energy, spin–orbit coupling or a Hubbard U."}, "values": {"volume_Å3_per_atom": 14.25, "density_g_per_cm3": 7.73, "formation_energy_eV_per_atom": -2.905, "band_gap_eV": 2.73, "least_direct_gap_eV": 2.79, "magnetic_order": "ferrimagnetic", "net_spin_moment_μB_per_formula_unit": 0.0, "largest_atomic_spin_moment_μB": 6.79}, "structure": {"cell": {"a": 12.457, "b": 5.762, "c": 7.147}, "sites": [["Ba", "4c", 0.0997, 0.25, 0.0772], ["Gd", "4c", 0.2074, 0.25, 0.6189], ["Gd", "4c", 0.4255, 0.25, 0.8987], ["Zn", "4c", 0.3496, 0.25, 0.3082], ["O", "4c", 0.4017, 0.25, 0.5705], ["O", "8d", 0.0649, 0.504, 0.6678], ["O", "8d", 0.2242, 0.0029, 0.3554]], "relaxed_in": "PBE+D3", "starting_structure": "a measured one from the Crystallography Open Database", "before_relaxation": {"space_group": "Pnma", "cell": {"a": 12.497, "b": 5.776, "c": 7.16}, "sites": [["Ba", "4c", 0.0994, 0.25, 0.0758], ["Gd", "4c", 0.2075, 0.25, 0.6194], ["Gd", "4c", 0.4253, 0.25, 0.898], ["Zn", "4c", 0.351, 0.25, 0.3095], ["O", "4c", 0.3993, 0.25, 0.5745], ["O", "8d", 0.0684, 0.5058, 0.6685], ["O", "8d", 0.2219, 0.0032, 0.3558]]}}, "measured": ["Measured at an unlisted temperature: a = 12.497 Å, b = 5.776 Å and c = 7.160 Å (Nakamura et al., Journal of the Ceramic Society of Japan 126, 292, 2018; COD 1549362). The relaxed volume is 0.7% smaller. In the measured cell, the relaxed fractional coordinates put every atom within 0.05 Å of its measured place."], "notes_on_the_results": {"notes": ["Relaxed BaGd₂ZnO₅: space group Pnma, 36 atoms in the primitive cell, 14.25 Å³ per atom, 7.73 g/cm³", "Neighbours: Ba has 11 O at 2.68 to 3.30 Å and 1 Zn at 3.22 Å. Gd1 and Gd2 have 7 O at 2.32 to 2.45 Å and 1 Zn at 2.84 to 3.08 Å. Zn has 5 O (1 at 1.98, 2 at 2.04 and 2 at 2.14 Å) and 2 Gd at 2.84 and 3.08 Å [ZnO₅ square pyramid]. O1 has 1 Zn at 1.98 Å, 2 Gd at 2.36 and 2.45 Å and 3 Ba (1 at 2.68 and 2 at 2.88 Å). O2 and O3 have 1 Zn at 2.04 to 2.14 Å, 3 Gd at 2.32 to 2.39 Å and 2 Ba at 2.90 to 3.30 Å. The shortest Gd–Gd distance is 3.37 Å, Ba–Gd 3.54 Å and Ba–Ba 3.96 Å.", "Formation energy: −2.905 eV per atom, from bcc Ba (space group Im-3m), hcp Gd (space group P6_3/mmc, antiferromagnetic in PBE+D3, unlike the real metal), hcp Zn (space group P6_3/mmc) and O₂ molecules.", "Magnetism: ferrimagnetic, with no net moment. Its opposed Gd moments are equal, as in an antiferromagnet, and it counts as ferrimagnetic only because no symmetry relates their sites. Spins are opposed in all of the Gd1–Gd2 pairs at 3.37 Å and in all at 3.51 Å. The pairs that O bridges at over 140° are Gd–O–Gd at 4.71 Å (164°), all parallel. The moments within atomic spheres, whose radii are about 0.4 of each atom's shortest bond and so grow with it, are Gd1 6.79, Gd2 −6.79 μB.", "This is the lowest state found from 52 collinear starts. On the structure relaxed from parallel spins, rougher runs with fewer k-points give the states these energies in meV per Gd, by the share of pairs that are opposed: this order (all of Gd1–Gd2 at 3.37 Å, all at 3.51 Å, all at 3.68 Å, none of Gd1–Gd1 at 4.71 Å and all of Gd1–Gd2 at 5.82 Å), −5.6; all of Gd1–Gd2 at 3.37 Å, none at 3.51 Å, all at 3.68 Å, none of Gd1–Gd1 at 4.71 Å and all of Gd1–Gd2 at 5.82 Å, −5.3; all of Gd1–Gd2 at 3.37 Å, all at 3.51 Å, half at 3.68 Å, half of Gd1–Gd1 at 4.71 Å and all of Gd1–Gd2 at 5.82 Å, −5.3; all of Gd1–Gd2 at 3.37 Å, all at 3.51 Å, none at 3.68 Å, all of Gd1–Gd1 at 4.71 Å and all of Gd1–Gd2 at 5.82 Å, −4.9; parallel, 0. With the full k-points, and relaxed only where that promised a gain, this state lies 5.6 meV per Gd below parallel spins. This order promised next to none, so its structure is the one to which the parallel start relaxed. The list leaves out further states, from −5.3 up.", "Band gap (PBE+D3): 2.73 eV, from the top of the valence bands at Γ in the spin of the negative moments to the bottom of the conduction bands at Γ in the other. The least direct gap within one spin is 2.79 eV, at Γ."]}, "run_times": {"this_calculation": ["The learned potential PET-OMat, first guess at the structure, which DFT may not use (36 atoms): 7 s on 4 vCPUs (AMD EPYC).", "PBE+D3 single point, 46 runs (36 atoms, spin-polarised): from 19 s (18 k-points, light settings) to 60 s (16 k-points) on 4 vCPUs (AMD EPYC), summing to 28 min.", "PBE+D3 single point, 11 runs (spin-polarised): from 11 s (72 atoms, 8 k-points, light settings) to 37 s (36 atoms, 80 k-points) on 16 vCPUs, summing to 3.6 min.", "PBE+D3 relaxation (36 atoms, 16 k-points, spin-polarised, 5 steps): 84 s on 16 vCPUs (Intel Xeon).", "PBE+D3 single point with band energies, 5 runs (36 atoms, 80 k-points, spin-polarised): from 27 s (bands at 6 k-points) to 50 s (bands at 12 k-points) on 16 vCPUs, summing to 3.3 min.", "s-dftd3, D3 dispersion energies at several volumes (36 atoms): 1 s on 4 vCPUs (AMD EPYC).", "Together these used 4.1 vCPU-hours."]}}